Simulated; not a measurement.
{"formula": "MgAg5", "space_group": "C2/m", "property": "relaxed structure and formation energy", "method": {"name": "r²SCAN", "program": "dft", "known_error": "On alloys and other crystals with few anions or none in our tests, it missed measured formation enthalpies by 0.05 eV per atom and volumes by 1.5% on average. Its competing phases and elements may have used any of our builds. Put on one zero, their energies agreed within 0.13 meV per atom in nine of ten, but about one magnetic run in fifty ended in another state."}, "notes": ["A learned potential took the relaxation's first steps, and DFT finished it. No distortion of lower symmetry was looked for, except any that an order of spins or orbitals brings, so the crystal may be unstable against one.", "The hull is built from a list of measured and predicted phases of these elements, in the same method. Most of those were relaxed by a learned potential and then loosely by DFT, which in a few left the potential's cell as it was.", "In our tests the cohesive energies of 22 transition metals missed by 0.4 eV per atom on average, and a compound carries its elements' errors in proportion.", "The states at the Fermi level are averaged over about 0.1 eV.", "A label such as Ag1 counts that element's sites, in the structure's order.", "The formation energy is relative to hcp Mg and fcc Ag."], "caution": "Some of these results are doubtful; see the notes after them.", "structure": {"cell": {"a": 5.037, "b": 8.736, "c": 5.033, "beta": 109.48}, "sites": [["Mg", "2a", 0, 0, 0], ["Ag", "2d", 0, 0.5, 0.5], ["Ag", "4g", 0, 0.3336, 0], ["Ag", "4h", 0, 0.1667, 0.5]], "relaxed_in": "r²SCAN", "before_relaxation": {"source": "a calculated one from the Alexandria database", "space_group": "C2/m", "cell": {"a": 5.16, "b": 8.647, "c": 5.166, "beta": 110.77}, "sites": [["Mg", "2a", 0, 0, 0], ["Ag", "2d", 0, 0.5, 0.5], ["Ag", "4g", 0, 0.3331, 0], ["Ag", "4h", 0, 0.1664, 0.5]]}}, "values": {"formation_energy_eV_per_atom": -0.08, "energy_above_hull_meV_per_atom": 7, "cohesive_energy_eV_per_atom": 2.76, "band_gap_eV": 0.0, "states_at_fermi_level_per_eV_per_atom": 0.27, "unenhanced_sommerfeld_coefficient_mJ_per_K2_per_mol_of_atoms": 0.63, "density_g_per_cm3": 8.96, "volume_Å3_per_atom": 17.4, "magnetic_order": "none", "dimensions_of_bonding": 3, "is_polar": false, "nearest_neighbours_Å": {"Ag–Ag": 2.91, "Mg–Ag": 2.91}, "neighbours": {"Mg": "12 Ag at 2.91 Å [cuboctahedron]", "Ag1": "10 Ag at 2.91 Å and 2 Mg at 2.91 Å [cuboctahedron]", "Ag2": "9 Ag at 2.91 Å and 3 Mg at 2.91 Å [cuboctahedron]", "Ag3": "10 Ag at 2.91 Å and 2 Mg at 2.91 Å [cuboctahedron]"}, "lowest_mixture_of_other_formulas": [{"formula": "Mg3Ag13", "space_group": "P4mm", "share_of_atoms": 0.889, "formation_energy_eV_per_atom": -0.098, "structure_is_by_analogy": true}, {"formula": "Ag", "share_of_atoms": 0.111}], "energy_above_that_mixture_meV_per_atom": 7}, "notes_on_the_results": {"notes": ["Another structure of this formula, one from the Materials Project in space group P-62m, is level with the crystal, and has nearly the same volume.", "No lower state came from starting with parallel spins."]}, "run_times": {"relaxation_and_ground_state": ["The learned potential PET-MAD, first guess at the structure, which DFT may not use (6 atoms): 15 s on 4 vCPUs (AMD EPYC).", "r²SCAN single point, 5 runs (6 atoms): from 12 s (100 k-points, spin-polarised) to 35 s (840 k-points) on 4 vCPUs (Intel Xeon), summing to 95 s.", "r²SCAN relaxation, 2 runs (6 atoms): 7 s (360 k-points, 6 steps) and 14 s (840 k-points, 5 steps) on 16 vCPUs (AMD EPYC).", "r²SCAN single point with band energies (6 atoms, 8×8×8 k-mesh, bands at 631 k-points): 9 s on 16 vCPUs (AMD EPYC).", "Together these used 15 vCPU-minutes."]}}